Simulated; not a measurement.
{"formula": "BaCa2PuCl8", "space_group": "P2/m", "property": "band gap", "method": {"name": "HSE06, without phonons or spin–orbit coupling", "program": "dft", "known_error": "We have no test on such magnets, and in our tests on four magnetic dioxides of actinides HSE06 missed the measured gap by 0.3 eV on average."}, "notes": ["Spin–orbit coupling, which is left out, splits the 5f bands of plutonium, and may change this gap markedly.", "HSE06 with spin–orbit coupling isn't set up here for magnets.", "The remaining notes are on the crystal's structure and ground state.", "A partly filled 5f shell has several states in r²SCAN, and a calculation can end in one that is up to 0.1 eV per atom above the lowest, with another gap and another ranking of the magnetic orders. In our tests, r²SCAN put plutonium's dihalides, Pu₂Cl₅ and Pu₂Br₅ 50 to 150 meV per atom below mixtures of the metal and the trihalide. That is doubtful, since a study of the phase diagram of Pu and PuCl₃ found no lower chloride (Los Alamos report LADC-5728).", "r²SCAN puts the filled 5f levels of plutonium too high and the empty ones too low, so the real gap may be much wider than r²SCAN's, as it was by 1.5 to 2 eV in our tests of three dioxides.", "The ground state's two gaps alone don't show whether spin–orbit coupling has inverted the bands.", "r²SCAN+rVV10 can choose the wrong magnetic order, or give one to a crystal that really has none."], "caution": "The crystal's structure or ground state is in some doubt; see the notes after the results.", "structure": {"cell": {"a": 6.607, "b": 8.691, "c": 6.305, "beta": 91.27}, "sites": [["Ba", "1a", 0, 0, 0], ["Ca", "2l", 0.5, 0.2541, 0.5], ["Pu", "1b", 0, 0.5, 0], ["Cl", "2m", 0.2693, 0, 0.613], ["Cl", "2n", 0.2656, 0.5, 0.6391], ["Cl", "4o", 0.2668, 0.2648, 0.1424]], "relaxed_in": "r²SCAN+rVV10", "starting_structure": "a calculated one from the Alexandria database"}, "values": {"band_gap_eV": 1.63, "gap_type": "direct", "valence_top_at": "Γ", "conduction_bottom_at": "Γ", "least_direct_gap_eV": 1.63, "band_gap_with_spin_orbit_eV": null}, "ground_state": {"method": "r²SCAN+rVV10", "program": "dft", "energy_above_hull_meV_per_atom": 95, "band_gap_eV": 0.43, "band_gap_with_spin_orbit_eV": 0.07, "magnetic_order": "ferromagnetic", "kind_of_order_is_decided_in_this_method": false}, "notes_on_the_results": {"notes": ["Both edges belong to the majority spin.", "The remaining notes are on the crystal's structure and ground state.", "The ground state's moments on plutonium are the spins alone, without the orbital moments that spin–orbit coupling brings. The real moments on plutonium, and their order, may be quite different, or they may vanish.", "The magnetic order is undecided, since the lowest states are too close to rank with confidence.", "The gap depends on the order: in r²SCAN+rVV10 and on the same k-points, another state, with opposed spins and no net moment, has a gap that is 0.12 eV wider."]}, "run_times": {"this_property": ["HSE06 single point with band energies, 2 runs (12 atoms, 24 k-points, bands at 6 k-points, spin-polarised): 3.9 to 7.7 min each on 16 vCPUs (Intel Xeon).", "PBEsol+U single point, 2 runs (12 atoms, 8 k-points, spin-polarised): 18 to 42 s each on 4 vCPUs (Intel Xeon).", "PBEsol+U search for the lowest filling of the orbitals (12 atoms, 8 k-points, spin-polarised, light settings): 33 s on 4 vCPUs (Intel Xeon).", "Together these used 3.2 vCPU-hours."]}}